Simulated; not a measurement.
{"formula": "NbFeSb", "space_group": "F-43m", "property": "vacancy", "of": {"defect": "Nb vacancy", "charge": 0}, "method": {"name": "r²SCAN supercell, relaxed in a fixed cell", "program": "dft", "known_error": "In 25 pure metals the vacancy's energy was 0.3 eV from the measured one on average and up to 1.1 eV off, and five vacancies other than O's in compounds with a gap were 0.2 to 1.1 eV too low; no alloy or metallic compound was checked, and of magnetic compounds only two oxides, whose O vacancies were 0.3 and 0.9 eV too high."}, "notes": ["Only the neutral defect was calculated, though in a crystal with a gap a charged one may cost less.", "The values leave out spin–orbit coupling."], "caution": "The crystal's structure or ground state is in some doubt; see the notes after the results.", "values": {"formation_energy_with_its_atom_put_in_its_element_eV": null, "element_as": null, "change_of_net_moment_muB": null}, "structure": {"cell": {"a": 5.925}, "sites": [["Nb", "4a", 0, 0, 0], ["Fe", "4c", 0.25, 0.25, 0.25], ["Sb", "4b", 0.5, 0.5, 0.5]], "relaxed_in": "r²SCAN", "starting_structure": "a calculated one from the Materials Project"}, "ground_state": {"method": "r²SCAN", "program": "dft", "energy_above_hull_meV_per_atom": 0, "magnetic_order": "none"}, "notes_on_the_results": {"notes": ["Its energy isn't settled. It changes the moments of atoms over 5.1 Å away by up to 0.8 μB, so either its own holes or electrons have settled far from it, or the whole supercell has turned magnetic. In a supercell of 60 atoms that repeats every 11.1 Å, the calculation gave 2.83 eV for the vacancy, against bcc Nb (space group Im-3m). The cell's net moment changed by 0.85 μB. A lone vacancy's energy in this crystal may be very different, so nothing here counts as a value. A learned potential (PET-OMat) gave DFT its first guess. Four further starting structures for DFT had a new bond or two between the vacancy's anions, or one anion moved into the empty site. Those gave no clearly lower form.", "The remaining notes are on the crystal's structure and ground state.", "Without spin–orbit coupling, a narrow gap in r²SCAN of a compound of Sb, Te, Hg or Tl can be too wide as well as too narrow."]}, "run_times": {"this_property": ["The learned potential PET-OMat, relaxations of a supercell with a vacancy (59 atoms, 1 defect position): 30 s on 16 vCPUs (AMD EPYC).", "r²SCAN relaxation in a fixed cell, 15 runs (2×2×2 k-mesh): from 33 s (59 atoms, 6 steps) to 4.6 min (59 atoms, spin-polarised, 10 steps) on 16 vCPUs (AMD EPYC), summing to 34 min.", "r²SCAN single point, 12 runs (59 atoms, spin-polarised): from 36 s to 5.3 min (both of those: 2×2×2 k-mesh) on 16 vCPUs, summing to 30 min.", "r²SCAN single point, 2 runs (3 atoms): 5 s (160 k-points) and 10 s (900 k-points) on 4 vCPUs (AMD EPYC).", "Together these used 17 vCPU-hours.", "Its runs, timed or not, include those on the perfect crystal, but not any shared ones behind its element's energy."]}}